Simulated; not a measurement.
{"formula": "Na3Li2PuO6", "space_group": "C2/m", "property": "refractive index and optical absorption", "method": {"name": "r²SCAN by independent particles, moved to HSE06's gap, without excitons, local fields, phonons or spin–orbit coupling", "program": "dft", "known_error": "We have no test on magnets, and in our tests on 54 other crystals with direct gaps over 1.2 eV, it missed the refractive index measured below the gap by 3% on average."}, "notes": ["In a magnet one shift for all transitions is crude, and those within an ion's own shell, which colour many such crystals, are missing. With Pu, spin–orbit coupling could lower the edge by anything from almost nothing to about 1.2 eV, and no value from this spectrum is corrected for that. If p, d or f levels of Pu form a band edge, spin–orbit coupling mixes them, which can brighten a weak or forbidden transition, though not one that parity forbids. r²SCAN misplaces the f levels of Pu, so the transitions from or to them are unreliable.", "Spin–orbit coupling, which is left out, splits a partly filled f shell, and may change the gap and this spectrum markedly.", "The onsets share the error of HSE06's gap. We have no test on such magnets, and in our tests on four magnetic dioxides of actinides HSE06 missed the measured gap by 0.3 eV on average.", "Coordinates of k are in the reciprocal axes of the conventional cell.", "The remaining notes are on the crystal's structure and ground state.", "A partly filled 5f shell has several states in r²SCAN, and a calculation can end in one that is up to 0.1 eV per atom above the lowest, with another gap and another ranking of the magnetic orders.", "r²SCAN puts the filled 5f levels of plutonium too high and the empty ones too low, so the real gap may be much wider than r²SCAN's, as it was by 1.5 to 2 eV in our tests of three dioxides.", "With spin–orbit coupling a gap in r²SCAN is usually too narrow, so it needn't be nearer the real one than the gap without.", "r²SCAN can choose the wrong magnetic order, or give one to a crystal that really has none."], "caution": "The crystal's structure or ground state is in some doubt; see the notes after the results.", "structure": {"cell": {"a": 5.391, "b": 9.378, "c": 5.622, "beta": 108.27}, "sites": [["Na", "2a", 0, 0, 0], ["Na", "4g", 0, 0.3206, 0], ["Li", "4h", 0, 0.1679, 0.5], ["Pu", "2d", 0, 0.5, 0.5], ["O", "4i", 0.2672, 0, 0.7127], ["O", "8j", 0.2256, 0.3462, 0.7122]], "relaxed_in": "r²SCAN", "starting_structure": "a calculated one from the Alexandria database"}, "values": {"refractive_index_at_long_wavelengths": 2.02, "electronic_permittivity": 4.07, "refractive_index_at_589_nm": 2.11, "refractive_index_at_589_nm_by_polarisation": {"nearly perpendicular to the ab plane": 2.07, "along b": 2.13, "at 4° from a": 2.14}, "birefringence_at_long_wavelengths": 0.051, "birefringence_at_589_nm": 0.065, "abbe_number": 13, "onset_of_direct_absorption_at_1_per_μm_eV": 3.46, "onset_above_band_gap_eV": 0.13, "onset_of_direct_absorption_at_10_per_μm_eV": 3.56, "direct_absorption_at_589_nm_per_μm": 0, "efficiency_of_an_ideal_solar_cell_0.5_μm_thick_by_direct_absorption_percent": 1.4}, "ground_state": {"method": "r²SCAN", "program": "dft", "energy_above_hull_meV_per_atom": 8, "magnetic_order": "ferromagnetic", "kind_of_order_is_decided_in_this_method": false}, "notes_on_the_results": {"notes": ["Every transition is moved up by 1.14 eV, which makes the least direct gap 3.44 eV, as in HSE06. The band gap in HSE06 is 3.33 eV, and without a phonon or the flip of a spin nothing is absorbed between the two.", "The transition across r²SCAN's least direct gap, at a point near k = (0, 0.78, 0), is weak: its Kane energy 2|p|²/m is 0.01 eV, as a mean over polarisations. The first transition at that point whose mean Kane energy is 1 eV or more lies 2.41 eV higher.", "The polarisations' onsets lie close together: their spread, from where one reaches 1 per μm to where all do, is 0.06 eV.", "Up to 10 eV, the mean ε₂, smoothed by 0.1 eV, has peaks of 5.0 at 4.1 eV, 5.5 at 6.3 eV, 7.4 at 7.0 eV and 3.3 at 8.1 eV.", "The remaining notes are on the crystal's structure and ground state.", "The ground state's moments on plutonium are the spins alone, without the orbital moments that spin–orbit coupling brings. The real moments on plutonium, and their order, may be quite different, or they may vanish.", "The magnetic order is undecided, since the lowest states are too close to rank with confidence.", "The gap depends on the order: in r²SCAN and on the same k-points, another state, with opposed spins and no net moment, has a gap that is 0.05 eV wider."]}, "run_times": {"this_property": ["HSE06 single point with band energies, 2 runs (12 atoms, 4×4×4 k-mesh, bands at 6 k-points, spin-polarised): 91 s to 2.4 min each on 16 vCPUs (AMD EPYC).", "PBEsol+U single point, 2 runs (12 atoms, 3×3×3 k-mesh, spin-polarised): 9 s each on 4 vCPUs (Intel Xeon).", "PBEsol+U search for the lowest filling of the orbitals (12 atoms, 3×3×3 k-mesh, spin-polarised, light settings): 35 s on 4 vCPUs (AMD EPYC).", "r²SCAN single point with independent-particle optics, 2 runs (12 atoms, 288 k-points, spin-polarised): 15 s (1 k-point for the optics, 29 empty bands) and 2.1 min (44 empty bands, k·p interpolation between the k-points) on 16 vCPUs (AMD EPYC).", "Together these used 1.7 vCPU-hours."]}}